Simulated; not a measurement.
{"formula": "SrMg3Zn2", "space_group": "P6/mmm", "property": "relaxed structure and formation energy", "method": {"name": "r²SCAN", "program": "dft", "known_error": "On alloys and other crystals with few anions or none in our tests, it missed measured formation enthalpies by 0.05 eV per atom and volumes by 1.5% on average. Its competing phases and elements may have used any of our builds. Put on one zero, their energies agreed within 0.13 meV per atom in nine of ten, but about one magnetic run in fifty ended in another state."}, "notes": ["A learned potential took the relaxation's first steps, and DFT finished it. No distortion of lower symmetry was looked for, except any that an order of spins or orbitals brings, so the crystal may be unstable against one.", "The hull is built from a list of measured and predicted phases of these elements, in the same method. Most of those were relaxed by a learned potential and then loosely by DFT, which in a few left the potential's cell as it was.", "The states at the Fermi level are averaged over about 0.1 eV.", "A label such as Sr1 counts that element's sites, in the structure's order.", "The formation energy is relative to fcc Sr (ferromagnetic in r²SCAN, unlike the real metal; the moments lower that metal by about 8 meV per Sr atom), hcp Mg and hcp Zn.", "Our list of phases has no other structure of this formula, so none was compared."], "structure": {"cell": {"a": 10.334, "c": 4.588}, "sites": [["Sr", "1a", 0, 0, 0], ["Sr", "2d", "1/3", "2/3", 0.5], ["Mg", "3f", 0.5, 0, 0], ["Mg", "6k", 0.2979, 0, 0.5], ["Zn", "6l", 0.1867, 0.3734, 0]], "relaxed_in": "r²SCAN", "before_relaxation": {"source": "a calculated one from the Alexandria database", "space_group": "P6/mmm", "cell": {"a": 10.523, "c": 4.518}, "sites": [["Sr", "1a", 0, 0, 0], ["Sr", "2d", "1/3", "2/3", 0.5], ["Mg", "3f", 0.5, 0, 0], ["Mg", "6k", 0.2959, 0, 0.5], ["Zn", "6l", 0.1897, 0.3794, 0]]}}, "values": {"formation_energy_eV_per_atom": -0.155, "energy_above_hull_meV_per_atom": 0, "cohesive_energy_eV_per_atom": 1.8, "band_gap_eV": 0.0, "states_at_fermi_level_per_eV_per_atom": 0.44, "unenhanced_sommerfeld_coefficient_mJ_per_K2_per_mol_of_atoms": 1.04, "density_g_per_cm3": 3.42, "volume_Å3_per_atom": 23.57, "magnetic_order": "none", "dimensions_of_bonding": 3, "is_polar": false, "nearest_neighbours_Å": {"Mg–Zn": 2.82, "Sr–Zn": 3.34}, "neighbours": {"Sr1": "6 Zn at 3.34 Å and 12 Mg at 3.84 Å", "Sr2": "6 Zn at 3.49 Å and 12 Mg (6 at 3.64 and 6 at 3.76 Å)", "Mg1": "4 Zn at 2.82 Å, 4 Mg at 3.10 Å and 4 Sr at 3.76 Å", "Mg2": "4 Zn at 2.84 Å, 4 Mg (2 at 3.08 and 2 at 3.10 Å) and 4 Sr (2 at 3.64 and 2 at 3.84 Å)", "Zn": "6 Mg (2 at 2.82 and 4 at 2.84 Å), 2 Zn at 3.34 Å and 3 Sr (1 at 3.34 and 2 at 3.49 Å)"}, "lowest_mixture_of_other_formulas": [{"formula": "SrMg2Zn2", "space_group": "I4/mmm", "share_of_atoms": 0.714, "formation_energy_eV_per_atom": -0.178, "structure_is_from": "OQMD"}, {"formula": "SrMg9Zn2", "space_group": "I4_1/amd", "share_of_atoms": 0.286, "formation_energy_eV_per_atom": -0.096, "structure_is_from": "Alexandria"}], "energy_above_that_mixture_meV_per_atom": -1}, "notes_on_the_results": {"notes": ["The relaxed crystal is itself among the listed phases, one from Alexandria.", "No lower state came from starting with parallel spins."]}, "run_times": {"relaxation_and_ground_state": ["The learned potential PET-MAD, first guess at the structure, which DFT may not use (18 atoms): 23 s on 4 vCPUs (AMD EPYC).", "r²SCAN single point, 5 runs (18 atoms): from 11 s (128 k-points, light settings) to 59 s (128 k-points, spin-polarised, light settings) on 4 vCPUs, summing to 3.5 min.", "r²SCAN relaxation, 2 runs (18 atoms): 1.7 min (128 k-points, 7 steps) and 2.2 min (275 k-points, 8 steps) on 4 vCPUs (Intel Xeon).", "r²SCAN single point with band energies (18 atoms, 144 k-points, bands at 84 k-points): 2.9 min on 4 vCPUs (AMD EPYC 7R43).", "Together these used 43 vCPU-minutes."]}}